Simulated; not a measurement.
{"property": "formation energy and charge levels of a defect in a 2D semiconductor or insulator", "host": "monolayer WS₂ (2H) under 2% biaxial compression", "formula": "WS2", "defect": "Ti on a site of W", "symbol": "Ti_W", "series": ["Atoms on a site of W, in monolayer WS₂ under 2% biaxial compression, with what is put in changing", "Ti_W in monolayer WS₂, with the biaxial strain changing"], "method": "Plane-wave PAW DFT in our DFT code, on a free-standing monolayer that repeats only in its plane, with no symmetry and no vibrations. r²SCAN+rVV10 made 60 rough relaxations in a cell of 48 sites at one k-point, from different sites, remade bonds, random moves and net spins, and from the lowest neutral shapes among 120 relaxations in the learned potential PET-MAD and in another. r²SCAN+rVV10 relaxed the lowest few at each charge in the main cell of 108 sites at Γ, and HSE06, which has no dispersion here, relaxed the lowest few of those, and each charge's shape at the next. r²SCAN+rVV10 also tried HSE06's lowest. rev-vdW-DF2 relaxed only r²SCAN+rVV10's lowest, or failing that HSE06's. Each of these three functionals has its own lattice, which is strained and held. Forces were brought under 0.025 eV/Å. The charges from −2 to +2 were tried. The screened hybrid is a single point on HSE06's structure. It is r²SCAN with a share of exact exchange that follows the sheet's calculated screening, from 7% at short range to 100% at long range. Spin–orbit coupling is only in the values that name it, which are single points with any moment along the normal. Each listed charge's lowest state in the main cell was tested by our DFT code's search for lower electronic states. A charged cell is corrected to a lone defect by our own form of the dielectric-slab correction (after Komsa and others, Phys. Rev. X 4, 031044), with r²SCAN+rVV10's static polarisabilities and the far atoms' potentials.", "lab_check_and_known_error": "This kind missed its lab check for levels, sites and ionisation energies, and passed it for the type of doping. The levels were measured by tunnelling in Mo and W dichalcogenides on substrates, while these sheets are free, and are themselves uncertain by 0.1 to 0.35 eV. With spin–orbit shifts added, HSE06's one-electron levels missed 21 measured depths by 0.30 eV on average (14% of the gap, against a mark of 10%), mostly by being shallower, and ordered 87% of clearly different pairs rightly. Its charge transition levels missed 12 by 0.29 eV (15%), the screened hybrid's by 0.27 (14%), and both ordered only 55% rightly. HSE06 had the measured type of doping in 24 of 26 cases, and the site, shape or spin in 10 of 14, some of them measured on thicker crystals, and two hosts' ionisation energies missed by 3% on average. Before doubtful measurements were set aside those were 25 of 29, 10 of 15 and, for three hosts, 6%. No formation energy was checked against a measurement. In r²SCAN+rVV10, and mostly in Mo and W dichalcogenides, a cell about twice as large moved formation energies and levels by 0.02 eV on average (under 1% of the mean energy or gap), though a shallow carrier's can move by 0.2. In that functional VASP repeated 49 formation energies to 0.02 eV on average (0.7% of their mean size), and 99 levels to under 0.01 eV (0.3% of the gap). In 59 cases from across this kind, a search with three times the starts found an HSE06 state that was over 0.1 eV lower (4% of a typical gap) at 10 of 195 charges, by up to 0.85 eV, though at none in a Mo or W dichalcogenide.", "definitions": "A defect counts as named while its guests stay near their sites and no other atom leaves its own by most of a bond. Other defects of the same atoms, such as swaps, weren't searched in full. Charge transition levels are thermodynamic, between the lowest shapes and spins found at each charge, and include the weakly screened energy of charging a sheet in vacuum. Of the band gaps, only the screened hybrid's and G₀W₀'s have that energy too, so a level just beyond another method's edge (a negative depth) can be inside a free sheet's gap. The screened hybrid's depths can be a few tenths of an eV too large, as its gap is mostly wider than G₀W₀'s and lacks spin–orbit coupling. A substrate or a dielectric would narrow the gap, and make donors and acceptors shallower. A carrier spreads over the cell if its mean weight on the outer half of the atoms is over 60% of that on all. A charge that is only such a carrier isn't counted, and a method that doesn't hold a charge has no value for its levels. A defect that is positive at mid-gap acts as a donor, and one that is negative as an acceptor, while a neutral one may still be a deep trap. There two charges are given where a level lies within 0.1 eV, and a neutral defect's spread carrier counts as given up. The screening length is 2π times the in-plane polarisability. One-electron levels are Kohn–Sham eigenvalues above that method's valence band, aligned by the far atoms with no charge correction. They're among the ten bands on either side of the last filled one, less those that spread over the cell. Without spin or spin–orbit coupling each holds two electrons. HSE06's solid reservoirs have r²SCAN+rVV10's cells, which are scaled to its own minimum unless they hold layers, chains or molecules. In a limit that is rich in one of the host's elements, the monolayer sets the other's, and no further compound is considered. A method in which the monolayer is unstable against its elements has no such limits. Heights count from the bent sheet, and nearest atoms are in Å from the defect's middle, with z along the normal. Moments are Hirshfeld's. A small v is a vacancy.", "notes": ["Ti_W(+1) has another spin within 0.05 eV in HSE06, so its spin is undecided.", "Ti_W(0) has another spin within 0.05 eV in HSE06, so its spin is undecided.", "At the charge +2, HSE06 didn't hold a further hole at the defect."], "host_values": {"lattice_constants_Å": {"HSE06": [3.096], "r²SCAN+rVV10": [3.107], "rev-vdW-DF2": [3.11]}, "bonds_in_HSE06_Å": {"W–S": [2.39]}, "band_gap_eV": {"HSE06": 2.55, "screened hybrid": 3.12, "r²SCAN+rVV10": 2.11, "rev-vdW-DF2": 1.87, "r²SCAN+rVV10 with spin–orbit coupling": 1.76}, "valence_band_from_the_vacuum_eV": {"HSE06": -6.03, "screened hybrid": -6.36, "r²SCAN+rVV10": -5.87, "rev-vdW-DF2": -5.84, "r²SCAN+rVV10 with spin–orbit coupling": -5.65}, "static_screening_length_in_r²SCAN+rVV10_Å": 36.9, "formation_energy_eV_per_formula_unit": {"HSE06": -2.7, "r²SCAN+rVV10": -2.5, "rev-vdW-DF2": -2.45}}, "formation_energy_when_neutral_eV": {"from hcp Ti and bcc W": {"HSE06": 0.0, "r²SCAN+rVV10": -0.22, "rev-vdW-DF2": -0.06}, "on the two limits": "They are lower bounds, since a guest's own compounds with the host's elements may form first, which can raise them by several eV.", "W-rich, with Ti from hcp Ti": {"HSE06": 0.0, "r²SCAN+rVV10": -0.22, "rev-vdW-DF2": -0.06}, "S-rich, with Ti from hcp Ti": {"HSE06": -2.7, "r²SCAN+rVV10": -2.73, "rev-vdW-DF2": -2.51}}, "charge_with_the_Fermi_level_at_mid_gap": {"HSE06": "-1", "screened hybrid": "-1", "r²SCAN+rVV10": "-1", "rev-vdW-DF2": "-1"}, "charges_stable_within_the_gap": {"HSE06": [0, -1, -2], "screened hybrid": [1, 0, -1, -2]}, "charge_transition_levels": [{"transition": "(+1/0)", "caution": "Some of these results are doubtful; see the notes after them.", "from_the_vacuum_eV": {"HSE06": -6.14, "screened hybrid": -6.14, "r²SCAN+rVV10": -6.06, "rev-vdW-DF2": -6.07}, "above_the_valence_band_eV": {"HSE06": -0.11, "screened hybrid": 0.22, "r²SCAN+rVV10": -0.19, "rev-vdW-DF2": -0.23}, "below_the_conduction_band_eV": {"HSE06": 2.66, "screened hybrid": 2.9, "r²SCAN+rVV10": 2.3, "rev-vdW-DF2": 2.1}, "notes_on_the_results": {"caution": ["The defect overlaps its images, so this value depends on the cell's size. In r²SCAN+rVV10 it moves by -0.15 eV from Γ to the zone's boundary."]}}, {"transition": "(0/-1)", "from_the_vacuum_eV": {"HSE06": -5.19, "screened hybrid": -5.2, "r²SCAN+rVV10": -5.16, "rev-vdW-DF2": -5.21, "r²SCAN+rVV10 with spin–orbit coupling": -5.09}, "above_the_valence_band_eV": {"HSE06": 0.84, "screened hybrid": 1.16, "r²SCAN+rVV10": 0.71, "rev-vdW-DF2": 0.63, "r²SCAN+rVV10 with spin–orbit coupling": 0.56}, "below_the_conduction_band_eV": {"HSE06": 1.71, "screened hybrid": 1.96, "r²SCAN+rVV10": 1.4, "rev-vdW-DF2": 1.24, "r²SCAN+rVV10 with spin–orbit coupling": 1.2}}, {"transition": "(-1/-2)", "from_the_vacuum_eV": {"HSE06": -4.19, "screened hybrid": -4.2, "r²SCAN+rVV10": -4.18, "rev-vdW-DF2": -4.25, "r²SCAN+rVV10 with spin–orbit coupling": -4.15}, "above_the_valence_band_eV": {"HSE06": 1.84, "screened hybrid": 2.16, "r²SCAN+rVV10": 1.69, "rev-vdW-DF2": 1.59, "r²SCAN+rVV10 with spin–orbit coupling": 1.5}, "below_the_conduction_band_eV": {"HSE06": 0.71, "screened hybrid": 0.96, "r²SCAN+rVV10": 0.42, "rev-vdW-DF2": 0.28, "r²SCAN+rVV10 with spin–orbit coupling": 0.26}}], "agreement_of_the_methods": "HSE06, r²SCAN+rVV10 and rev-vdW-DF2 disagree on the sign of the formation energy from the elements, and span 0.22 eV, or 100% of the largest. HSE06, screened hybrid, r²SCAN+rVV10 and rev-vdW-DF2 agree on its charge at mid-gap. From the vacuum, the 4 functionals' (+1/0) levels span 0.08 eV, or 3% of HSE06's gap. From the vacuum, the 4 functionals' (0/-1) levels span 0.05 eV, or 2% of HSE06's gap. From the vacuum, the 4 functionals' (-1/-2) levels span 0.07 eV, or 3% of HSE06's gap.", "states": [{"charge": 1, "method": "HSE06", "net_spin_μB": 3, "structure": "One Ti lies on a site of W, with 6 S at 2.39 Å and 6 W at 3.14 Å.", "largest_moments_μB": ["Ti 0.49", "W 0.24", "W 0.24", "W 0.24", "W 0.24", "W 0.24", "W 0.24"], "Bader_charges_e": ["Ti +1.69"], "one_electron_levels_in_the_gap_eV": {"HSE06": ["2.40: up, empty, 55% on W, 45% on S", "0.48 (×2): down, empty, 57% on W, 32% on S, 11% on Ti", "0.71: down, empty, 46% on W, 38% on S, 15% on Ti"]}, "charge_correction_eV": 0.76, "nearest_atoms": ["Ti 0.00 0.00 0.00", "S 0.00 1.81 1.56", "S 0.00 1.81 -1.56", "S 1.57 -0.91 1.56", "S 1.57 -0.91 -1.56", "S -1.57 -0.91 1.56", "S -1.57 -0.91 -1.56", "W -1.55 2.73 0.00", "W 1.59 -2.71 0.00", "W 3.14 -0.02 0.00", "W 1.55 2.73 0.00", "W -3.14 -0.02 0.00", "W -1.59 -2.71 0.00"], "next_states_found": [{"higher_by_eV": {"HSE06": 0.04}, "net_spin_μB": 1, "structure": "One Ti lies on a site of W, with 6 S at 2.39 Å and 6 W at 3.14 Å."}]}, {"charge": 0, "method": "HSE06", "net_spin_μB": 2, "structure": "One Ti lies on a site of W, with 6 S at 2.38 (×4) and 2.41 (×2) Å and 6 W at 3.07 (×2), 3.14 (×2) and 3.18 (×2) Å.", "largest_moments_μB": ["Ti 0.32", "W 0.25", "W 0.25", "W 0.23", "W 0.23"], "Bader_charges_e": ["Ti +1.68"], "one_electron_levels_in_the_gap_eV": {"HSE06": ["0.66: down, empty, 55% on W, 34% on S, 11% on Ti", "0.79: down, empty, 47% on W, 38% on S, 15% on Ti"], "r²SCAN+rVV10 with spin–orbit coupling": ["0.20: empty", "0.27: empty"]}, "nearest_atoms": ["Ti 0.00 0.00 0.00", "S 1.53 -0.93 1.57", "S 1.53 -0.93 -1.57", "S -0.04 1.79 1.57", "S -0.04 1.79 -1.57", "S -1.60 -0.93 1.55", "S -1.60 -0.93 -1.55", "W 3.07 -0.01 0.00", "W 1.53 2.66 0.00", "W -1.58 2.71 0.00", "W 1.56 -2.72 0.00", "W -3.18 -0.05 0.00", "W -1.63 -2.73 0.00"], "next_states_found": [{"higher_by_eV": {"HSE06": 0.03}, "net_spin_μB": 0, "structure": "One Ti lies 0.05 Å sideways from a site of W, with 6 S at 2.38 (×4) and 2.41 (×2) Å and 6 W at 3.07 (×2), 3.14 (×2) and 3.19 (×2) Å. Its moments are opposed (a broken-symmetry state), so this isn't a true gap between multiplets."}]}, {"charge": -1, "method": "HSE06", "net_spin_μB": 1, "structure": "One Ti lies 0.05 Å sideways from a site of W, with 6 S at 2.35 (×2) and 2.40 (×4) Å and 6 W at 3.06 (×2), 3.11 (×2) and 3.18 (×2) Å.", "largest_moments_μB": ["W 0.24", "W 0.24", "Ti 0.15"], "Bader_charges_e": ["Ti +1.67"], "one_electron_levels_in_the_gap_eV": {"HSE06": ["0.14: up, filled, 48% on W, 39% on S, 13% on Ti", "0.22 (×2): up, filled, 60% on W, 32% on S, 8% on Ti", "0.25 (×2): down, filled, 57% on W, 33% on S, 10% on Ti", "0.93: down, empty, 50% on W, 38% on S, 13% on Ti"], "r²SCAN+rVV10 with spin–orbit coupling": ["0.08: filled", "0.20 (×2): filled", "0.38: empty"]}, "charge_correction_eV": 0.84, "nearest_atoms": ["Ti 0.00 0.00 0.00", "S 1.51 -0.87 -1.58", "S 1.51 -0.87 1.58", "S -1.61 -0.87 1.56", "S -0.05 1.83 1.56", "S -0.05 1.83 -1.56", "S -1.61 -0.87 -1.56", "W 3.06 0.03 0.00", "W 1.50 -2.67 0.00", "W -1.60 -2.67 0.00", "W 1.52 2.72 0.00", "W -3.18 -0.01 0.00", "W -1.58 2.76 0.00"]}, {"charge": -2, "method": "HSE06", "net_spin_μB": 0, "structure": "One Ti lies on a site of W, with 6 S at 2.38 Å and 6 W at 3.11 Å.", "Bader_charges_e": ["Ti +1.66"], "one_electron_levels_in_the_gap_eV": {"HSE06": ["0.42 (×2): filled, 56% on W, 34% on S, 9% on Ti", "0.45: filled, 45% on W, 39% on S, 16% on Ti"], "r²SCAN+rVV10 with spin–orbit coupling": ["0.11 (×2): filled", "0.32 (×2): filled", "0.37 (×2): filled"]}, "charge_correction_eV": 3.32, "nearest_atoms": ["Ti 0.00 0.00 0.00", "S -1.55 -0.89 1.57", "S -1.55 -0.89 -1.57", "S 0.00 1.79 1.57", "S 0.00 1.79 -1.57", "S 1.55 -0.89 1.57", "S 1.55 -0.89 -1.57", "W -1.55 2.69 0.00", "W 1.55 -2.69 0.00", "W 3.11 0.00 0.00", "W 1.55 2.69 0.00", "W -3.11 0.00 0.00", "W -1.56 -2.69 0.00"]}], "run_times": ["r²SCAN+rVV10 single point in our DFT code (48 atoms): 15 s on 4 vCPUs (AMD EPYC).", "r²SCAN+rVV10 rough relaxations of the search, up to eight in turn, in our DFT code, 15 runs (48 atoms): 49 to 1,064 s each on 4 vCPUs (AMD EPYC 9755).", "relaxations with a learned potential, and not DFT (48 atoms): 3 s on one shared H100.", "relaxations with the learned potential PET-MAD, and not DFT (48 atoms): 74 s on 16 vCPUs (AMD EPYC).", "r²SCAN+rVV10 single point in our DFT code, 6 runs (108 atoms): 39 to 96 s each on 16 vCPUs (AMD EPYC 9755, Intel Xeon, Intel Xeon 6975P-C).", "r²SCAN+rVV10 relaxation in our DFT code, 8 runs (108 atoms): 72 to 190 s each on 16 vCPUs (AMD EPYC 9755, Intel Xeon 6975P-C, Intel Xeon Platinum 8488C).", "HSE06 single point in our DFT code (108 atoms): 9 s on one H200.", "HSE06 relaxation in our DFT code, 9 runs (108 atoms): 11 to 25 s each on one H100.", "HSE06 search for a lower electronic state in our DFT code, 4 runs (108 atoms): 30 to 39 s each on one H100.", "r²SCAN+rVV10 search for a lower electronic state in our DFT code, 5 runs (108 atoms): 255 to 450 s each on 16 vCPUs (AMD EPYC 9755, Intel Xeon 6975P-C).", "screened hybrid single point in our DFT code (108 atoms): 482 s on 16 vCPUs (AMD EPYC).", "screened hybrid single point with a search for a lower electronic state in our DFT code, 4 runs (108 atoms): 31 to 77 s each on one H100.", "rev-vdW-DF2 single point in our DFT code (108 atoms): 51 s on 16 vCPUs (AMD EPYC 9755).", "rev-vdW-DF2 relaxation with a search for a lower electronic state in our DFT code, 4 runs (108 atoms): 77 to 249 s each on 16 vCPUs (Intel Xeon 6975P-C, Intel Xeon Platinum 8488C).", "r²SCAN+rVV10 spin–orbit single point in our DFT code (108 atoms): 10 s on one H100.", "r²SCAN+rVV10 spin–orbit single point with a search for a lower electronic state in our DFT code, 4 runs (108 atoms): 19 to 71 s each on one H100."]}